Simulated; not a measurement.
{"formula": "CaGeO3", "space_group": "Pnma", "property": "point defect", "of": {"defect": "O vacancy", "site": ["O", "8d", 0.2145, 0.5351, 0.7136]}, "method": {"name": "HSE06 supercell at one k-point, with the atoms held where r²SCAN left them after a search in PBEsol, and corrected for its size", "program": "VASP 6.6.1, with our DFT code for the band gap and the permittivities, and pydefect 0.10.1 for the correction", "known_error": "Seven anion vacancies' levels were 0.5 eV from measured ones on average."}, "notes": ["Charges from +2 to −2 were calculated, in a supercell of 80 atoms whose images lie 10.5 Å apart. There, at one mean-value k-point, away from Γ, VASP relaxed eleven defect structures with PBEsol, and then, with r²SCAN, the best at each charge that the defect held. A relaxation stops, often at its first step in the second functional, once it is predicted to gain under 4 meV more in the first or 8 meV in the second, and that gain is counted. One that runs out of steps may have up to 50 meV left. The size correction (after Kumagai and Oba) uses a static permittivity of 17.1 to 19.0 by axis. Of two sites it is on the one that is lowest at a charge of +2, by 0.01 eV in PBEsol. Its other charges were started only there, and on another site its levels may differ.", "The remaining notes are on the crystal's structure and ground state.", "A real form can lie above another if it is made at high pressure or temperature. DFT can also misrank two forms, as r²SCAN puts rutile above anatase, and hcp Co above bcc.", "The gap in r²SCAN is typically 20 to 30% too narrow, by our tests."], "caution": "Some of these results are doubtful; see the notes after them.", "values": {"host_band_gap_eV": 3.88, "stable_charges": [2, 0], "further_charges_may_be_stable": true, "transition_levels": [{"charges": "+2/0", "above_valence_band_eV": 3.14, "below_conduction_band_eV": 0.74}]}, "structure": {"cell": {"a": 5.285, "b": 7.449, "c": 5.261}, "sites": [["Ca", "4c", 0.035, 0.25, 0.493], ["Ge", "4a", 0, 0, 0], ["O", "4c", 0.4882, 0.25, 0.5676], ["O", "8d", 0.2145, 0.5351, 0.7136]], "relaxed_in": "r²SCAN", "starting_structure": "a calculated one from the Materials Project"}, "ground_state": {"method": "r²SCAN", "program": "our DFT code", "energy_above_hull_meV_per_atom": 65, "magnetic_order": "none"}, "notes_on_the_results": {"notes": ["VASP then ran HSE06 on four of the defect's structures and on the perfect cell, with the atoms held. Those are the states that were stable in r²SCAN or might become so, and the hybrid hasn't tested any other charge. The valence-band top is the perfect cell's highest level, moved by r²SCAN's step from its k-point to the true top, and the gap of 3.9 eV is HSE06's by our DFT code.", "As the Fermi level rises through the gap, the defect's charge goes from +2 to 0. (+2/0) lies 3.14 eV above the valence-band top and 0.74 eV below the conduction-band bottom. It takes more than one electron at once, but there the charge +1 lies 0.04 eV higher, so near that a negative U isn't shown. No negative state was found to be stable in the gap (though the crossing (0/−1) lies only 0.24 eV inside the conduction band).", "Counting from the valence-band top, the study from r²SCAN's energies, in the same gap, has (+2/+1) at 3.06 eV; (+1/0) at 3.07 eV.", "At a charge of +2, its 2 nearest Ge (at first 1.90 Å away) move about 0.2 Å outwards. At a charge of 0, its 2 nearest Ge (at first 1.90 Å away) move about 0.05 Å inwards.", "HSE06 often makes so wide a gap too narrow, by a few tenths of an eV or, in the widest, by over 2 eV, so levels may lie further from one edge or both than is given, and one just inside the true gap may be missed.", "The remaining notes are on the crystal's structure and ground state.", "The crystal lies 65 meV per atom above another structure of this formula, one from the Materials Project in space group I4_1/a."]}, "run_times": {"this_property": ["Our DFT code, r²SCAN single point (20 atoms, 54 k-points): 9 s on 4 vCPUs (AMD EPYC).", "Our DFT code, HSE06 single point (20 atoms, 54 k-points): 46 s on 16 vCPUs (AMD EPYC).", "Our DFT code, r²SCAN single point with band energies (20 atoms, 96 k-points, bands at 4 k-points): 15 s on 4 vCPUs (AMD EPYC).", "Our DFT code, r²SCAN DFPT Γ-point phonons, permittivity and Born charges with their ground state (20 atoms, 72 k-points, further k-points of its own for the field's response): 61 s on 16 vCPUs (AMD EPYC).", "pydefect, finite-size charge corrections, 16 runs: 2 to 3 s each on 4 vCPUs, summing to 38 s.", "Its runs, timed or not, include those on the perfect crystal, and the semilocal search for the defect's structures."]}}